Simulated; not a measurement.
{"material": "amorphous Ti₀.₇Hf₀.₃O₂ on InGaAs₂", "family": "amorphous insulators on silicon, germanium and other cubic channels", "design": {"channel": "InGaAs2", "host": "Ti", "guest": "Hf", "share": 0.3, "nitrogen": 0}, "what": "one cell of amorphous Ti₀.₇Hf₀.₃O₂", "formula": "Hf10Ti24O68", "method": "Quenched from the melt with the learned potential PET-MAD, which also gave the vibrations, and relaxed with its cell in r²SCAN (our DFT code). The gap with vibrations is from one snapshot, so its difference from the gap at rest is noisy. A gap is at Γ. It passes over one filled level for every 20 anions, and up to as many empty ones that are spread over fewer than ten atoms. The number of empty levels that are passed over is 1 in r²SCAN, 1 in HSE06, and in dielectric-dependent PBE0 1 at rest and 3 in the snapshot. So those four gaps may not all end on the same level. With 1 empty level passed over in each, and the same filled ones, the gaps would be 3.46, 4.64, 5.19 and 4.90 eV. Our DFT code is version 0.2.0, and VASP is version 6.6.1, in our patched build r10. PET-MAD gives forces in two ways, as the gradient of its energy and by a quicker direct prediction, which needn't agree with it. This cell was quenched with the gradient, and the glasses in the method's own check against measurements with the direct forces. The optical permittivity is from r²SCAN in VASP.", "check_against_measurements": {"summary": "This method failed its check, against internal photoemission from one group on 12 channels and photoemission from seven groups on silicon. Between channels, a change in the insulator's conduction edge over the channel's valence edge was 0.68 eV off (root mean square), where 0.5 was allowed and predicting no change gives 0.70. A change of insulator was 0.69 eV off for electrons, against 0.64, and 0.87 for holes, against 0.92. Without silica, both were about twice as far off as predicting no change. Against internal photoemission, the conduction edges of insulators other than silica lay 0.5 eV too low on silicon, on average, and 0.5 eV too high on germanium. Barriers for holes were 0.7 eV too high on average, and Al₂O₃'s and HfO₂'s on silicon 0.9 to 2.3 eV too high. Nine of the alloy channels weren't compared, SiGe among them. The channel's gap, which the barrier for electrons subtracts, is unchecked, as are the density, the permittivity and the bonds.", "properties": {}}, "caveats": ["By our own rule, a cell is partly crystallised if its cations' strongest Bragg peak is over half a perfect crystal's. Glassy ones have 0.15 to 0.4 of it, and some lie between.", "The hybrid's gaps of these glasses can miss those of real films by about 2 eV either way. Silica's is 9.9 eV against a measured 8.9 (Afanas'ev and Stesmans, 2000)."], "quench_ps": 14.1, "partly_crystallised": false, "density_g_cm3": 4.922, "optical_permittivity_zz": 4.41, "gap_ev": {"r2scan": 3.462, "hse06": 4.639, "dielectric_dependent_pbe0": 5.187, "dielectric_dependent_pbe0_with_vibrations": 5.024}, "cations": {"Hf": {"anions_around": 6.4, "median_bond_angstrom": 2.091}, "Ti": {"anions_around": 5.25, "median_bond_angstrom": 1.907}}, "largest_force_left_ev_angstrom": 0.039, "structure_from_learned_potential": {"lattice_angstrom": [[11.109, 0.0, 0.0], [0.0, 11.109, 0.0], [0.0, 0.0, 11.109]], "sites_fractional": [["O", 0.1715, 0.7261, 0.9798], ["Hf", 0.0874, 0.0913, 0.2643], ["Ti", 0.2334, 0.278, 0.3883], ["Ti", 0.7685, 0.2548, 0.8438], ["O", 0.6154, 0.696, 0.246], ["O", 0.1424, 0.4485, 0.7844], ["O", 0.9434, 0.7949, 0.925], ["Ti", 0.4319, 0.5094, 0.0417], ["Hf", 0.5283, 0.852, 0.9008], ["Ti", 0.4838, 0.892, 0.6035], ["O", 0.3866, 0.2078, 0.0126], ["O", 0.2063, 0.2463, 0.211], ["Ti", 0.9937, 0.1574, 0.956], ["Ti", 0.2395, 0.8364, 0.109], ["O", 0.1416, 0.5944, 0.5061], ["O", 0.6584, 0.7132, 0.8103], ["O", 0.4515, 0.4014, 0.1704], ["O", 0.9839, 0.9649, 0.339], ["Ti", 0.1798, 0.4749, 0.6204], ["O", 0.885, 0.7035, 0.1368], ["Ti", 0.8964, 0.8931, 0.4499], ["Hf", 0.3317, 0.941, 0.3841], ["O", 0.8346, 0.8884, 0.7351], ["O", 0.6294, 0.1786, 0.1288], ["O", 0.5184, 0.945, 0.2149], ["O", 0.5658, 0.2676, 0.6189], ["O", 0.5974, 0.9919, 0.6462], ["O", 0.7693, 0.4191, 0.7755], ["O", 0.3842, 0.5939, 0.8849], ["Ti", 0.5432, 0.1657, 0.9937], ["O", 0.5156, 0.7124, 0.5841], ["O", 0.7844, 0.1435, 0.73], ["Ti", 0.967, 0.2922, 0.5201], ["O", 0.5069, 0.8654, 0.4254], ["O", 0.2667, 0.453, 0.0086], ["O", 0.4254, 0.8186, 0.7568], ["O", 0.9618, 0.732, 0.4785], ["Ti", 0.7891, 0.1408, 0.1471], ["O", 0.6177, 0.7763, 0.0394], ["O", 0.2245, 0.6436, 0.7181], ["O", 0.6126, 0.0932, 0.4081], ["O", 0.1732, 0.3379, 0.5353], ["Ti", 0.428, 0.4541, 0.3255], ["O", 0.5497, 0.5042, 0.7135], ["O", 0.1415, 0.2271, 0.969], ["O", 0.2558, 0.117, 0.3943], ["Hf", 0.6819, 0.1391, 0.5672], ["O", 0.2587, 0.4655, 0.3195], ["O", 0.4095, 0.6324, 0.1278], ["Hf", 0.2418, 0.6501, 0.348], ["O", 0.9832, 0.1076, 0.1165], ["O", 0.9364, 0.3056, 0.8801], ["Ti", 0.6418, 0.9588, 0.3295], ["O", 0.8128, 0.1526, 0.9762], ["O", 0.3995, 0.3259, 0.432], ["O", 0.1476, 0.8533, 0.7544], ["O", 0.9772, 0.442, 0.6269], ["O", 0.5611, 0.0198, 0.9201], ["O", 0.0506, 0.2337, 0.3795], ["Ti", 0.2558, 0.2892, 0.061], ["O", 0.8139, 0.5872, 0.9181], ["O", 0.2129, 0.9635, 0.2344], ["O", 0.1656, 0.9503, 0.0176], ["O", 0.7655, 0.0023, 0.2278], ["O", 0.0028, 0.0343, 0.8454], ["Ti", 0.0267, 0.6406, 0.0947], ["Ti", 0.8853, 0.424, 0.2545], ["Ti", 0.5017, 0.4018, 0.5704], ["Ti", 0.2068, 0.5727, 0.8885], ["O", 0.571, 0.4799, 0.4425], ["O", 0.9255, 0.4627, 0.4101], ["Hf", 0.7263, 0.635, 0.0979], ["Ti", 0.6634, 0.5404, 0.8359], ["O", 0.942, 0.6523, 0.7057], ["Hf", 0.4121, 0.634, 0.7102], ["O", 0.1412, 0.7082, 0.2033], ["Hf", 0.9483, 0.4748, 0.8119], ["O", 0.751, 0.4974, 0.207], ["O", 0.3942, 0.8443, 0.028], ["Hf", 0.6063, 0.679, 0.4328], ["O", 0.6135, 0.2759, 0.8945], ["O", 0.0181, 0.9235, 0.5794], ["Ti", 0.9056, 0.5807, 0.5296], ["O", 0.0453, 0.5531, 0.9466], ["O", 0.8272, 0.0219, 0.5339], ["O", 0.2261, 0.8041, 0.4602], ["O", 0.8131, 0.2625, 0.5092], ["O", 0.7521, 0.6104, 0.5242], ["O", 0.8484, 0.2679, 0.2292], ["Ti", 0.494, 0.7903, 0.1674], ["O", 0.7366, 0.8325, 0.4097], ["O", 0.3553, 0.9745, 0.5607], ["O", 0.0025, 0.1735, 0.6305], ["Ti", 0.8382, 0.7511, 0.805], ["Ti", 0.9296, 0.0343, 0.6737], ["Hf", 0.1116, 0.7659, 0.5999], ["O", 0.0068, 0.4947, 0.1677], ["O", 0.3504, 0.4813, 0.6137], ["O", 0.343, 0.7958, 0.2566], ["O", 0.5985, 0.5258, 0.9874], ["O", 0.418, 0.6184, 0.377], ["Ti", 0.0824, 0.8788, 0.8948]]}, "structure_after_r2scan": {"lattice_angstrom": [[10.991, -0.089, 0.349], [-0.089, 11.045, -0.304], [0.349, -0.304, 11.196]], "sites_fractional": [["O", 0.1872, 0.6934, 0.0194], ["Hf", 0.0818, 0.0728, 0.2344], ["Ti", 0.2488, 0.2575, 0.3747], ["Ti", 0.7576, 0.2632, 0.849], ["O", 0.6293, 0.7192, 0.2513], ["O", 0.1367, 0.4455, 0.7783], ["O", 0.9031, 0.8285, 0.9371], ["Ti", 0.4362, 0.5058, 0.02], ["Hf", 0.5135, 0.8339, 0.9105], ["Ti", 0.4883, 0.8992, 0.6117], ["O", 0.3677, 0.168, 0.9921], ["O", 0.2222, 0.2197, 0.2049], ["Ti", 0.9826, 0.1905, 0.9644], ["Ti", 0.2289, 0.8244, 0.1358], ["O", 0.1388, 0.5952, 0.5214], ["O", 0.6537, 0.7202, 0.8071], ["O", 0.4218, 0.3755, 0.1221], ["O", 0.9771, 0.9565, 0.3246], ["Ti", 0.1833, 0.4727, 0.6197], ["O", 0.8942, 0.691, 0.1316], ["Ti", 0.9124, 0.892, 0.454], ["Hf", 0.3501, 0.9393, 0.3931], ["O", 0.8397, 0.897, 0.7305], ["O", 0.6021, 0.1689, 0.1328], ["O", 0.5035, 0.9391, 0.242], ["O", 0.5663, 0.2766, 0.5778], ["O", 0.6028, 0.0064, 0.6419], ["O", 0.7665, 0.4179, 0.7674], ["O", 0.3999, 0.6158, 0.8887], ["Ti", 0.5333, 0.151, 0.991], ["O", 0.5211, 0.7151, 0.5846], ["O", 0.7833, 0.1541, 0.73], ["Ti", 0.9884, 0.2813, 0.5208], ["O", 0.5206, 0.8611, 0.4363], ["O", 0.2743, 0.4473, 0.9791], ["O", 0.4237, 0.8246, 0.761], ["O", 0.9787, 0.738, 0.486], ["Ti", 0.7644, 0.1387, 0.1464], ["O", 0.6088, 0.7638, 0.0408], ["O", 0.2279, 0.6451, 0.7296], ["O", 0.6527, 0.0835, 0.3995], ["O", 0.178, 0.3405, 0.5172], ["Ti", 0.41, 0.4704, 0.2834], ["O", 0.5522, 0.5064, 0.7008], ["O", 0.1329, 0.2482, 0.9843], ["O", 0.3106, 0.1218, 0.4029], ["Hf", 0.6929, 0.1475, 0.563], ["O", 0.2484, 0.4748, 0.2901], ["O", 0.4402, 0.6022, 0.1492], ["Hf", 0.232, 0.6534, 0.3656], ["O", 0.9637, 0.1164, 0.1103], ["O", 0.922, 0.3277, 0.89], ["Ti", 0.6571, 0.9412, 0.3238], ["O", 0.7955, 0.1711, 0.9825], ["O", 0.4076, 0.3477, 0.3937], ["O", 0.1213, 0.8497, 0.7933], ["O", 0.979, 0.4446, 0.6181], ["O", 0.5655, 0.0002, 0.9258], ["O", 0.0677, 0.1997, 0.3768], ["Ti", 0.2723, 0.2836, 0.06], ["O", 0.811, 0.5999, 0.9046], ["O", 0.2208, 0.9598, 0.2575], ["O", 0.1249, 0.9324, 0.0645], ["O", 0.7531, 0.983, 0.1923], ["O", 0.9986, 0.0598, 0.8532], ["Ti", 0.0357, 0.6167, 0.1112], ["Ti", 0.8605, 0.4241, 0.25], ["Ti", 0.505, 0.4095, 0.5299], ["Ti", 0.207, 0.5713, 0.8927], ["O", 0.602, 0.4958, 0.4309], ["O", 0.9136, 0.4847, 0.3941], ["Hf", 0.731, 0.6363, 0.0854], ["Ti", 0.6597, 0.5419, 0.8164], ["O", 0.9512, 0.6633, 0.7099], ["Hf", 0.4163, 0.6357, 0.708], ["O", 0.1253, 0.7032, 0.2332], ["Hf", 0.9456, 0.4848, 0.8055], ["O", 0.735, 0.4957, 0.1851], ["O", 0.3845, 0.8358, 0.0504], ["Hf", 0.6249, 0.6824, 0.4373], ["O", 0.5951, 0.2654, 0.8914], ["O", 0.0373, 0.934, 0.5884], ["Ti", 0.9142, 0.5847, 0.5288], ["O", 0.0383, 0.5637, 0.9433], ["O", 0.8456, 0.027, 0.5392], ["O", 0.2363, 0.8043, 0.4828], ["O", 0.8317, 0.2641, 0.5075], ["O", 0.7621, 0.6307, 0.5439], ["O", 0.8197, 0.2661, 0.2419], ["Ti", 0.4936, 0.7829, 0.1789], ["O", 0.7572, 0.8334, 0.411], ["O", 0.3632, 0.9803, 0.57], ["O", 0.014, 0.1853, 0.6399], ["Ti", 0.8302, 0.7638, 0.8038], ["Ti", 0.9352, 0.0423, 0.6767], ["Hf", 0.1111, 0.7712, 0.6238], ["O", 0.9984, 0.4641, 0.1581], ["O", 0.3548, 0.4832, 0.605], ["O", 0.3369, 0.7793, 0.266], ["O", 0.603, 0.5147, 0.9703], ["O", 0.4107, 0.6091, 0.383], ["Ti", 0.0431, 0.9138, 0.9211]]}, "run_times": ["r²SCAN and HSE06 on the channel's crystal in our DFT code (8 atoms): 279 s on 16 vCPUs (AMD EPYC).", "melt and quench of the insulator on the channel with PET-MAD, 10 runs (241 atoms): 1,043 to 1,632 s each on 16 vCPUs (AMD EPYC).", "r²SCAN relaxation of the stack in our DFT code, 10 runs (241 atoms): 284 to 987 s each on 16 vCPUs (AMD EPYC, Intel Xeon).", "melt, quench and vibrations of the glass with PET-MAD, on its energy's gradient, 6 runs (102 atoms): 4,078 to 4,319 s each on 4 vCPUs (AMD EPYC).", "r²SCAN relaxation of the glass in our DFT code, 6 runs (102 atoms): 180 to 432 s each on 16 vCPUs (AMD EPYC).", "levels of the glass in our DFT code, once with HSE06 and twice with dielectric-dependent PBE0, 6 runs (102 atoms): 377 to 1,117 s each on 16 vCPUs (AMD EPYC, Intel Xeon)."]}